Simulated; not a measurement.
{"material": "amorphous SiO₂/largely crystalline HfO₂ with an oxide layer of Ge, at 10.9×10¹⁴ cations/cm²", "family": "thinner and thicker dipole layers between amorphous silica and largely crystalline hafnia", "design": {"dopant": "Ge", "codopant": null, "share": 50, "cations": 12}, "added_cations_1e14_per_cm2": {"Ge": 10.88}, "method": "Learned potentials made this structure. NEP89 quenched the two films, and PET-MAD relaxed them, and then, with every mass set to 25 u, melted the middle of the stack at 5000 K, held it at 3200 K for 4.5 ps, cooled it to 1400 K in 9 ps and then to 100 K, and relaxed it. r²SCAN at 500 eV (PAW, Γ point, dipole correction) then relaxed it for up to 12 steps, towards 0.12 eV/Å. Atoms tagged 0 stayed where the potentials put them, and those tagged 2 moved as one body. The undoped stacks' and crystalline oxides' values were calculated beforehand in the DFT code, with the same PAW files. A threshold shift is the vacuum step of a blank, which is the same stack with a layer of HfO₂, less this stack's. The blank's layer has as many cations as this one. What HSE06 adds to the blank is taken from a blank with eight. No cell was tested for whether bonds still join the silica to the hafnia.", "check_against_measurements": "At this dose the method failed its check. With La, Al and Y, mean shifts from the blank were 0.37 V off, where predicting no shift gives 0.29, though the three came out in the measured order. From the stack with no layer, which wasn't the check's zero, they were 0.20 V off. The measured values were interpolated or scaled from other doses, and the other elements and quantities are unchecked at this one. No measured shift was compared for Ge.", "limits": "There is no silicon channel, gate metal or fixed charge, and the layer was put at the interface by hand. The potentials have no explicit long-range electrostatics. PET-MAD's energies favour large dipoles more than r²SCAN's do, so it probably exaggerates differences between layers. The slab's free faces can set its gap. The melt's height is fixed by an assumed volume for each oxide, which the added thickness mostly repeats.", "note": "This is one small glass. Its step scatters from glass to glass by 0.6 to 1.2 V, depending on the layer, so only the mean of many is a prediction. A state's shares are as the DFT code divides it among the atoms, and another division would give other shares.", "zero_of_the_shifts": "The blank only adds HfO₂ to HfO₂, which should shift nothing, yet its vacuum step lies 0.41 ± 0.05 V from that of the stack with no layer, for an unknown cause. So the zero of these shifts is unsure by about that much, and those from the blank were mostly more negative than the measured ones. This layer's mean shift is negative from the blank and positive from the stack with no layer, so the calculation doesn't show which way it moves a threshold.", "threshold_shift_of_all_cells_V": {"mean": -0.323, "standard_error": 0.074, "cells": 127, "mean_from_the_stack_with_no_layer": 0.088}, "r2SCAN": {"vacuum_step_hafnia_less_silica_eV": -1.52, "slab_gap_eV": 3.683, "highest_filled_state_shares": {"O": 0.95, "Si": 0.0, "Hf": 0.03, "Ge": 0.02}, "lowest_empty_state_shares": {"O": 0.59, "Si": 0.02, "Hf": 0.06, "Ge": 0.33}, "threshold_shift_V": -0.274, "largest_force_left_eV_per_angstrom": 0.076, "dopants": {"Ge": {"effective_coordination_number": 4.09, "oxygen_bond_angstrom": 1.768, "share_of_its_oxygens_on_Si": 0.29, "share_of_its_oxygens_on_Hf": 0.34}}, "Si_O_Si_bridges": 43, "oxygens_on_one_Si": 10, "O_O_bonds": 0}, "structure_from_the_learned_potentials": {"cell_angstrom": [10.5, 10.5, 31.0], "elements": "O O O O O O O O O O Si O O Si O Si O Si Si Si O O Si O Si Si O O O O O O O O O Si Si Si Si O O O O Si Si Si Si O O O O O O Si O Si Si Si O Si Si O O O Si O O O O O O O O O Hf O O Hf O O O O Hf Hf O Hf Hf O O O O O O O Hf Hf Hf O O O Hf O O O O Hf O O O O O Hf Hf O O O O Hf O O O Hf Hf O O Hf Hf O O O Hf O Hf O O Hf Hf O Hf O Hf O O O O Ge O O Ge O Ge O Ge O O O O Ge O O O O O Ge O O O O O O Ge Ge Ge O O Ge Ge O O Ge", "tags": "111111010110011001101100110001111110100000001100101011010100010101000000212212122222111121121111122112211112221212222211212122112222211111212211111111111111111111111111111111111111", "positions_angstrom": [[1.68, 5.218, 11.257], [3.903, 4.778, 12.774], [9.42, 9.86, 11.006], [1.286, 0.551, 10.26], [9.667, 5.196, 11.545], [3.435, 7.051, 14.532], [4.453, 9.65, 7.008], [1.434, 9.009, 13.942], [8.537, 1.467, 6.559], [8.61, 7.311, 10.674], [3.141, 4.555, 11.354], [7.376, 3.233, 5.246], [0.946, 4.693, 7.248], [4.587, 0.493, 15.061], [5.534, 0.246, 10.884], [6.876, 3.673, 9.17], [5.668, 2.308, 6.771], [4.675, 0.004, 12.247], [1.5, 2.17, 10.556], [7.638, 4.477, 6.287], [7.525, 4.762, 10.188], [6.977, 2.115, 9.667], [7.037, 1.801, 6.031], [3.736, 7.984, 9.067], [0.048, 2.52, 13.067], [10.399, 10.291, 9.783], [4.227, 7.091, 6.66], [0.634, 2.072, 6.84], [2.06, 8.692, 7.141], [0.712, 1.158, 13.578], [5.134, 1.678, 15.984], [3.886, 5.453, 10.218], [7.246, 8.851, 12.228], [0.148, 2.48, 11.44], [0.849, 6.51, 13.287], [10.15, 5.696, 7.272], [8.748, 8.554, 11.724], [1.544, 3.213, 7.577], [5.978, 0.838, 9.418], [6.539, 0.26, 5.654], [0.088, 8.867, 8.974], [5.784, 6.479, 8.637], [7.687, 3.846, 7.785], [4.573, 2.698, 7.897], [5.914, 7.952, 12.321], [4.653, 6.787, 9.731], [0.469, 8.68, 7.392], [9.09, 5.178, 6.146], [5.561, 7.333, 10.904], [5.279, 3.87, 8.812], [4.691, 8.938, 12.648], [10.352, 9.984, 6.616], [2.851, 2.922, 11.212], [0.312, 7.842, 13.992], [9.738, 0.863, 8.746], [0.547, 5.231, 12.386], [5.798, 6.813, 7.029], [8.84, 5.753, 10.257], [4.536, 1.378, 8.853], [9.944, 0.983, 7.146], [3.575, 8.362, 7.478], [5.991, 6.738, 13.374], [6.461, 5.6, 6.2], [9.628, 1.115, 18.284], [6.073, 9.755, 6.871], [5.253, 0.745, 13.578], [9.519, 5.755, 8.765], [6.605, 8.215, 6.719], [3.15, 3.108, 7.236], [6.627, 10.364, 8.287], [1.504, 2.949, 9.165], [10.481, 7.232, 6.874], [4.662, 1.392, 23.936], [3.161, 5.423, 18.581], [1.16, 8.113, 25.326], [1.158, 9.367, 23.743], [7.813, 9.065, 17.434], [6.409, 5.528, 24.226], [2.696, 2.747, 21.349], [1.162, 6.641, 23.938], [6.408, 4.154, 25.696], [8.156, 9.369, 23.743], [9.91, 5.53, 24.226], [4.662, 2.861, 25.328], [6.573, 1.226, 18.292], [1.084, 4.037, 21.553], [9.861, 1.408, 20.342], [1.065, 5.631, 20.238], [8.159, 6.644, 23.936], [1.888, 8.218, 19.674], [2.72, 2.833, 18.188], [1.163, 4.116, 23.746], [6.497, 7.946, 21.921], [6.543, 10.473, 22.004], [2.989, 6.515, 20.292], [1.269, 9.24, 21.615], [3.032, 1.072, 19.988], [2.912, 1.714, 25.754], [2.909, 4.155, 25.704], [4.654, 2.514, 19.777], [8.094, 3.801, 21.697], [9.905, 1.715, 25.753], [2.912, 6.965, 25.754], [6.408, 5.196, 22.157], [1.018, 5.103, 17.25], [6.396, 6.441, 20.511], [9.842, 5.305, 22.082], [6.409, 9.405, 25.701], [8.16, 1.397, 23.927], [4.66, 6.644, 23.934], [2.985, 0.022, 22.014], [9.907, 0.279, 24.227], [4.534, 3.704, 21.724], [6.408, 6.963, 25.753], [9.91, 6.965, 25.752], [4.666, 9.368, 23.741], [4.657, 4.116, 23.745], [2.909, 0.279, 24.226], [2.872, 7.973, 21.928], [10.0, 2.788, 21.868], [1.159, 1.392, 23.943], [4.658, 9.05, 21.652], [4.661, 8.113, 25.326], [9.811, 0.009, 22.083], [2.91, 9.406, 25.695], [8.16, 2.863, 25.322], [6.407, 1.242, 20.305], [6.242, 2.651, 21.848], [8.16, 4.121, 23.74], [6.414, 1.712, 25.75], [8.159, 8.114, 25.327], [9.908, 4.157, 25.697], [6.412, 0.276, 24.225], [2.931, 5.228, 22.031], [8.083, 2.406, 20.24], [9.72, 6.411, 20.28], [8.196, 9.092, 21.627], [9.407, 6.5, 18.004], [1.16, 2.865, 25.33], [4.719, 10.452, 20.165], [2.911, 5.527, 24.23], [9.905, 9.406, 25.698], [10.04, 8.013, 21.47], [8.266, 10.32, 19.977], [10.43, 9.027, 18.155], [4.094, 3.967, 18.699], [2.237, 8.345, 16.732], [5.526, 3.953, 17.589], [9.288, 3.188, 15.585], [4.657, 7.076, 17.029], [7.807, 7.33, 17.782], [2.969, 0.662, 14.974], [3.767, 8.07, 15.94], [1.12, 0.328, 20.329], [9.546, 8.291, 13.101], [8.129, 5.166, 20.238], [4.859, 4.954, 20.205], [1.05, 3.431, 17.848], [6.527, 6.24, 18.425], [5.224, 4.92, 15.29], [7.331, 6.653, 16.181], [4.718, 7.596, 20.177], [7.749, 2.873, 16.297], [1.69, 9.174, 18.172], [4.795, 9.467, 15.608], [2.624, 0.116, 18.269], [0.218, 2.654, 16.481], [8.036, 7.701, 19.856], [9.344, 4.925, 15.436], [0.447, 3.119, 19.512], [5.844, 5.821, 16.701], [2.049, 0.098, 13.618], [6.3, 2.353, 17.048], [10.429, 7.453, 15.535], [9.171, 2.557, 13.944], [4.594, 5.856, 13.962], [10.231, 5.994, 16.473], [3.063, 0.304, 12.191], [0.737, 3.961, 13.393], [8.987, 10.039, 18.274]]}, "structure_after_r2SCAN": {"cell_angstrom": [10.5, 10.5, 31.0], "elements": "O O O O O O O O O O Si O O Si O Si O Si Si Si O O Si O Si Si O O O O O O O O O Si Si Si Si O O O O Si Si Si Si O O O O O O Si O Si Si Si O Si Si O O O Si O O O O O O O O O Hf O O Hf O O O O Hf Hf O Hf Hf O O O O O O O Hf Hf Hf O O O Hf O O O O Hf O O O O O Hf Hf O O O O Hf O O O Hf Hf O O Hf Hf O O O Hf O Hf O O Hf Hf O Hf O Hf O O O O Ge O O Ge O Ge O Ge O O O O Ge O O O O O Ge O O O O O O Ge Ge Ge O O Ge Ge O O Ge", "tags": "111111010110011001101100110001111110100000001100101011010100010101000000212212122222111121121111122112211112221212222211212122112222211111212211111111111111111111111111111111111111", "positions_angstrom": [[1.705, 5.259, 11.266], [3.915, 4.792, 12.786], [9.421, 9.875, 10.992], [1.292, 0.552, 10.257], [9.692, 5.196, 11.543], [3.486, 7.087, 14.518], [4.453, 9.65, 7.008], [1.515, 9.036, 13.892], [8.537, 1.467, 6.559], [8.63, 7.31, 10.684], [3.153, 4.571, 11.363], [7.376, 3.233, 5.246], [0.946, 4.693, 7.248], [4.657, 0.563, 15.027], [5.559, 0.225, 10.87], [6.876, 3.673, 9.17], [5.668, 2.308, 6.771], [4.71, 0.02, 12.236], [1.506, 2.173, 10.555], [7.638, 4.477, 6.287], [7.536, 4.759, 10.189], [6.975, 2.116, 9.666], [7.037, 1.801, 6.031], [3.736, 7.984, 9.067], [0.076, 2.531, 13.064], [10.407, 10.295, 9.777], [4.227, 7.091, 6.66], [0.634, 2.072, 6.84], [2.06, 8.692, 7.141], [0.758, 1.18, 13.579], [5.252, 1.746, 15.927], [3.912, 5.458, 10.23], [7.28, 8.862, 12.234], [0.15, 2.476, 11.436], [0.865, 6.517, 13.312], [10.15, 5.696, 7.272], [8.775, 8.566, 11.716], [1.544, 3.213, 7.577], [5.978, 0.838, 9.418], [6.539, 0.26, 5.654], [0.088, 8.867, 8.974], [5.784, 6.479, 8.637], [7.687, 3.846, 7.785], [4.573, 2.698, 7.897], [5.942, 7.974, 12.316], [4.659, 6.798, 9.735], [0.469, 8.68, 7.392], [9.09, 5.178, 6.146], [5.558, 7.386, 10.894], [5.279, 3.87, 8.812], [4.734, 8.966, 12.68], [10.352, 9.984, 6.616], [2.844, 2.939, 11.219], [0.373, 7.891, 13.966], [9.738, 0.863, 8.746], [0.567, 5.251, 12.39], [5.798, 6.813, 7.029], [8.851, 5.751, 10.262], [4.536, 1.378, 8.853], [9.944, 0.983, 7.146], [3.575, 8.362, 7.478], [6.03, 6.743, 13.345], [6.461, 5.6, 6.2], [9.695, 1.234, 18.219], [6.073, 9.755, 6.871], [5.298, 0.802, 13.534], [9.519, 5.755, 8.765], [6.605, 8.215, 6.719], [3.15, 3.108, 7.236], [6.627, 10.364, 8.287], [1.504, 2.949, 9.165], [10.481, 7.232, 6.874], [4.754, 1.509, 23.89], [3.257, 5.541, 18.556], [1.252, 8.23, 25.28], [1.25, 9.484, 23.696], [7.909, 9.162, 17.376], [6.501, 5.646, 24.179], [2.782, 2.88, 21.294], [1.254, 6.759, 23.892], [6.5, 4.271, 25.65], [8.248, 9.486, 23.697], [10.002, 5.647, 24.179], [4.754, 2.979, 25.281], [6.671, 1.331, 18.242], [1.175, 4.154, 21.51], [9.952, 1.527, 20.28], [1.152, 5.75, 20.2], [8.252, 6.762, 23.889], [1.98, 8.35, 19.63], [2.816, 2.957, 18.137], [1.255, 4.233, 23.7], [6.592, 8.06, 21.878], [6.638, 10.592, 21.952], [3.062, 6.643, 20.246], [1.351, 9.36, 21.574], [3.12, 1.182, 19.942], [3.004, 1.831, 25.707], [3.002, 4.272, 25.658], [4.738, 2.617, 19.735], [8.186, 3.913, 21.656], [9.997, 1.832, 25.707], [3.004, 7.082, 25.707], [6.486, 5.311, 22.11], [1.123, 5.221, 17.21], [6.487, 6.555, 20.461], [9.934, 5.427, 22.04], [6.501, 9.522, 25.655], [8.252, 1.514, 23.881], [4.752, 6.761, 23.888], [3.073, 0.143, 21.967], [10.0, 0.396, 24.18], [4.633, 3.832, 21.676], [6.501, 7.08, 25.706], [10.002, 7.082, 25.705], [4.758, 9.485, 23.694], [4.749, 4.234, 23.698], [3.002, 0.396, 24.179], [2.952, 8.097, 21.892], [10.095, 2.907, 21.812], [1.251, 1.509, 23.896], [4.749, 9.162, 21.61], [4.754, 8.23, 25.279], [9.887, 0.133, 22.034], [3.002, 9.523, 25.648], [8.252, 2.98, 25.276], [6.486, 1.36, 20.256], [6.324, 2.764, 21.804], [8.252, 4.238, 23.694], [6.506, 1.829, 25.704], [8.251, 8.231, 25.28], [10.0, 4.274, 25.651], [6.504, 0.394, 24.179], [3.038, 5.356, 21.983], [8.168, 2.509, 20.215], [9.812, 6.53, 20.237], [8.286, 9.21, 21.576], [9.494, 6.59, 17.961], [1.252, 2.982, 25.284], [4.801, 10.559, 20.126], [3.003, 5.644, 24.184], [9.997, 9.524, 25.652], [10.136, 8.135, 21.426], [8.36, 10.424, 19.917], [10.517, 9.144, 18.123], [4.186, 4.078, 18.663], [2.336, 8.428, 16.705], [5.613, 4.044, 17.556], [9.371, 3.297, 15.564], [4.778, 7.159, 16.973], [7.903, 7.43, 17.714], [3.038, 0.73, 14.946], [3.856, 8.134, 15.898], [1.209, 0.452, 20.294], [9.609, 8.328, 13.072], [8.23, 5.278, 20.206], [4.985, 5.048, 20.138], [1.15, 3.547, 17.8], [6.637, 6.34, 18.38], [5.309, 4.971, 15.269], [7.433, 6.73, 16.124], [4.802, 7.697, 20.156], [7.829, 3.109, 16.328], [1.774, 9.287, 18.117], [4.868, 9.54, 15.573], [2.7, 0.236, 18.223], [0.314, 2.764, 16.441], [8.129, 7.81, 19.822], [9.468, 5.029, 15.364], [0.538, 3.236, 19.457], [5.952, 5.89, 16.659], [2.11, 0.138, 13.608], [6.39, 2.459, 17.001], [10.497, 7.567, 15.523], [9.213, 2.584, 13.962], [4.632, 5.877, 13.949], [10.324, 6.092, 16.432], [3.102, 0.322, 12.167], [0.782, 3.965, 13.372], [9.069, 10.15, 18.217]]}, "run_times": ["melt and quench of 2 cells with the learned potential PET-MAD, 64 runs (180 atoms): 3,212 to 9,440 s each on 4 vCPUs (AMD EPYC, Intel Xeon).", "r²SCAN relaxation, 128 runs (180 atoms): 86 to 940 s each on 16 vCPUs (AMD EPYC, Intel Xeon).", "HSE06 single point, 4 runs (180 atoms): 495 to 1,134 s each on 16 vCPUs (AMD EPYC)."]}